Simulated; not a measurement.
{"conductor": "Rh (fcc)", "boundary": "Σ43 (761)[-111] symmetric tilt boundary", "disorientation_deg": 15.2, "series": ["The resistance of grain boundaries in Rh (fcc): symmetric tilt about [-111]", "The resistance of the Σ43 (761)[-111] symmetric tilt boundary in cubic conductors"], "method": "Landauer transmission at zero bias between two semi-infinite perfect crystals, from plane-wave PAW DFT in our DFT code, in r²SCAN, PBEsol and LAK (the meta-GGA of Lebeda, Aschebrock and Kümmel), all on one structure. The junction's potential comes from a slab of 263 atoms, with about 15 Å or more of each crystal, k-points that span 38 Å or more, a Gaussian smearing of 0.1 eV and no search for lower electronic states. Each crystal's potential comes from a bulk run of its own. The plane waves fade out smoothly around 450 eV in r²SCAN, 360 eV in PBEsol and 570 eV in LAK. The conductance per area, G, is averaged over the electrons' energies at 300 K, with the atoms at rest, and is summed over 260 inequivalent k-points in r²SCAN, which the program refined. With G₁ and G₂ the perfect crystals' ballistic conductances, the specific resistance is 1/G − (1/G₁ + 1/G₂)/2, a formula that takes the arriving electrons' directions to be randomised. 1 fΩ m² is 10⁻¹⁵ Ω m². In r²SCAN, PBEsol and LAK we left out the program's second self-consistent run, at 300 K and on refined k-points.", "structure_found_by": "The clean boundary is flat, ordered and at 0 K. 2,290 trials on interatomic potentials, ranked by the learned potential PET-MAD, proposed its forms. r²SCAN relaxed the best in a periodic bicrystal, whose boundaries are about 12 Å apart, and this is the lowest that ended soundly, or the simplest that ties with it. It was then set between two perfect crystals at r²SCAN's lattice, which were held at the offset of that bicrystal's grains, and r²SCAN relaxed the 24 Å between them again, in a slab with about 7 Å or more of each.", "tests": "On 15 ordered grain boundaries in 11 conductors, 25 Å of each crystal in the slab changed the resistance by at most 0.5%. Relaxing a region about 10 Å thicker around each of those boundaries changed its resistance by at most 2%. As a second code, SIESTA with TBtrans repeated 200 of our smaller ordered boundaries in PBEsol, on the same structures and by the same formula. Of those, 95 had a guest, and 183 were drawn at random. It gave no result on 2 more. Our DFT code's whole resistance differed from SIESTA's by a median 1.3%, and by at most 20%.", "lab_check": "This method missed its lab check. As a share of what measured polycrystals show for each boundary crossed, which is itself uncertain by up to twofold, the median resistance of clean coincidence boundaries was about 90% in Al, 20% in Cu and 20% in Ni. Against less certain measurements it was about 50% in Au and 80% in Mo. Aluminium's coherent twin resisted 9 times as much as in its one measurement, in each of two programs. Earlier studies by this method missed too, as real boundaries in bulk metals resisted more than the calculated ones.", "doubts": ["Some of these results are doubtful; see the notes after them."], "results": {"r²SCAN": {"specific_resistance_fOhm_m2": 0.277, "conductance_per_fOhm_m2": 1.413, "perfect_crystal's_ballistic_conductance_per_fOhm_m2": 2.32, "percent_of_channels_reflected": 39.1, "program's_estimate_of_the_k_sum's_error_in_the_conductance_percent": 0.8}, "PBEsol": {"specific_resistance_fOhm_m2": 0.282, "conductance_per_fOhm_m2": 1.396, "perfect_crystal's_ballistic_conductance_per_fOhm_m2": 2.3, "percent_of_channels_reflected": 39.4, "program's_estimate_of_the_k_sum's_error_in_the_conductance_percent": 0.9}, "LAK": {"specific_resistance_fOhm_m2": 0.269, "conductance_per_fOhm_m2": 1.436, "perfect_crystal's_ballistic_conductance_per_fOhm_m2": 2.34, "percent_of_channels_reflected": 38.7, "program's_estimate_of_the_k_sum's_error_in_the_conductance_percent": 0.9}}, "range_across_methods_as_percent_of_their_mean": 4.5, "resistivity_that_one_such_boundary_across_a_line_every_10_nm_would_add_uOhm_cm": {"r²SCAN": 2.77, "PBEsol": 2.82, "LAK": 2.69}, "copper_calculated_likewise": {"boundary": "Σ43 (761)[-111] symmetric tilt boundary", "specific_resistance_fOhm_m2": {"r²SCAN": 0.0782, "PBEsol": 0.0777, "LAK": 0.0796}, "this_boundary's_over_that": {"r²SCAN": 3.5, "PBEsol": 3.6, "LAK": 3.4}}, "the_boundary": {"about": "In r²SCAN, for the clean boundary in the periodic bicrystal. A bond joins atoms within 3.24 Å. An atom is disturbed if its neighbours lie, as a root mean square, over a tenth of the shortest bond from their places in either grain. The grains are distorted even in their middles, so the bicrystal's two boundaries interact. ", "lattice_constants_A": [3.801, 3.801, 3.801], "energy_J_m2": 1.335, "excess_volume_A3_per_A2": 0.24, "repeat's_area_A2": 67.0, "the_boundary's_plane_is": "a mirror", "disturbed_atoms_per_nm2": 28.4, "net_bonds_missing_per_nm2": 14.9, "shortest_distances_A": {"bicrystal": {"Rh–Rh": 2.45}, "bulk": {"Rh–Rh": 2.69}}}, "its_electrons": {"method": "r²SCAN", "percent_reflected_at_0.15_eV_below_the_Fermi_level_at_it_and_0.15_eV_above": [39, 39, 40], "least_and_most_Bader_charge_e": {"between_the_crystals": {"Rh": [-0.02, 0.02]}, "in_the_lower_crystal": {"Rh": 0.0}}}, "structure": {"repeat_in_the_plane_A": [[6.5829, 0.0, 0.0], [2.1943, 10.1745, 0.0]], "lower_crystal": {"fills_the_heights_below_A": 0.018, "vectors_A": [[-6.5829, 0.0, 0.0], [-2.1943, -10.1745, 0.0], [-2.1943, 1.538, 0.2049]], "atoms_A": [["Rh", 0.0, 0.0, 6.063]]}, "atoms_between_A": [["Rh", 2.192, 6.27, 0.112], ["Rh", 6.58, 7.809, 0.309], ["Rh", 4.388, 9.352, 0.513], ["Rh", 6.583, 0.713, 0.731], ["Rh", 4.386, 2.252, 0.94], ["Rh", 2.189, 3.784, 1.159], ["Rh", 6.577, 5.319, 1.352], ["Rh", 4.384, 6.86, 1.543], ["Rh", 2.193, 8.402, 1.746], ["Rh", 6.585, 9.941, 1.949], ["Rh", 2.197, 1.304, 2.176], ["Rh", 6.581, 2.836, 2.386], ["Rh", 4.383, 4.373, 2.582], ["Rh", 2.188, 5.912, 2.77], ["Rh", 6.58, 7.453, 2.958], ["Rh", 4.393, 8.995, 3.159], ["Rh", 6.592, 0.356, 3.401], ["Rh", 4.393, 1.893, 3.617], ["Rh", 2.191, 3.426, 3.831], ["Rh", 6.575, 4.961, 4.017], ["Rh", 4.379, 6.502, 4.191], ["Rh", 2.194, 8.046, 4.387], ["Rh", 6.59, 9.588, 4.591], ["Rh", 2.205, 0.95, 4.854], ["Rh", 6.584, 2.476, 5.071], ["Rh", 4.383, 4.014, 5.262], ["Rh", 2.179, 5.554, 5.434], ["Rh", 6.57, 7.097, 5.604], ["Rh", 4.389, 8.647, 5.795], ["Rh", 0.017, 0.014, 6.074], ["Rh", 4.4, 1.542, 6.299], ["Rh", 2.193, 3.072, 6.515], ["Rh", 6.569, 4.599, 6.683], ["Rh", 4.369, 6.144, 6.836], ["Rh", 2.191, 7.706, 7.013], ["Rh", 6.6, 9.248, 7.208], ["Rh", 2.218, 0.618, 7.543], ["Rh", 6.589, 2.12, 7.774], ["Rh", 4.383, 3.648, 7.953], ["Rh", 2.179, 5.181, 8.097], ["Rh", 6.571, 6.733, 8.222], ["Rh", 4.366, 8.303, 8.388], ["Rh", 2.218, 9.848, 8.799], ["Rh", 4.414, 1.205, 9.055], ["Rh", 2.192, 2.715, 9.233], ["Rh", 6.569, 4.215, 9.387], ["Rh", 4.379, 5.771, 9.484], ["Rh", 2.182, 7.345, 9.593], ["Rh", 6.541, 8.889, 9.724], ["Rh", 2.241, 0.316, 10.307], ["Rh", 6.588, 1.757, 10.565], ["Rh", 4.382, 3.294, 10.721], ["Rh", 2.183, 4.844, 10.786], ["Rh", 6.578, 6.411, 10.827], ["Rh", 4.393, 7.975, 10.902], ["Rh", 2.653, 9.778, 12.126], ["Rh", 4.437, 1.042, 12.126], ["Rh", 4.389, 5.572, 12.126], ["Rh", 2.191, 2.383, 12.126], ["Rh", 6.593, 3.991, 12.126], ["Rh", 6.828, 8.717, 12.126], ["Rh", 2.219, 7.132, 12.126], ["Rh", 4.393, 7.975, 13.35], ["Rh", 6.578, 6.411, 13.425], ["Rh", 2.183, 4.844, 13.466], ["Rh", 4.382, 3.294, 13.532], ["Rh", 6.588, 1.757, 13.687], ["Rh", 2.241, 0.316, 13.946], ["Rh", 6.541, 8.889, 14.528], ["Rh", 2.182, 7.345, 14.66], ["Rh", 4.379, 5.771, 14.769], ["Rh", 6.569, 4.215, 14.866], ["Rh", 2.192, 2.715, 15.019], ["Rh", 4.414, 1.205, 15.198], ["Rh", 2.218, 9.848, 15.453], ["Rh", 4.366, 8.303, 15.865], ["Rh", 6.571, 6.733, 16.031], ["Rh", 2.179, 5.181, 16.156], ["Rh", 4.383, 3.648, 16.3], ["Rh", 6.589, 2.12, 16.478], ["Rh", 2.218, 0.618, 16.71], ["Rh", 6.6, 9.248, 17.044], ["Rh", 2.191, 7.706, 17.239], ["Rh", 4.369, 6.144, 17.417], ["Rh", 6.569, 4.599, 17.57], ["Rh", 2.193, 3.072, 17.737], ["Rh", 4.4, 1.542, 17.953], ["Rh", 0.017, 0.014, 18.178], ["Rh", 4.389, 8.647, 18.458], ["Rh", 6.57, 7.097, 18.649], ["Rh", 2.179, 5.554, 18.819], ["Rh", 4.383, 4.014, 18.991], ["Rh", 6.584, 2.476, 19.181], ["Rh", 2.205, 0.95, 19.399], ["Rh", 6.59, 9.588, 19.662], ["Rh", 2.194, 8.046, 19.866], ["Rh", 4.379, 6.502, 20.061], ["Rh", 6.575, 4.961, 20.236], ["Rh", 2.191, 3.426, 20.422], ["Rh", 4.393, 1.893, 20.636], ["Rh", 6.592, 0.356, 20.851], ["Rh", 4.393, 8.995, 21.093], ["Rh", 6.58, 7.453, 21.294], ["Rh", 2.188, 5.912, 21.482], ["Rh", 4.383, 4.373, 21.671], ["Rh", 6.581, 2.836, 21.867], ["Rh", 2.197, 1.304, 22.076], ["Rh", 6.585, 9.941, 22.303], ["Rh", 2.193, 8.402, 22.507], ["Rh", 4.384, 6.86, 22.709], ["Rh", 6.577, 5.319, 22.9], ["Rh", 2.189, 3.784, 23.094], ["Rh", 4.386, 2.252, 23.312], ["Rh", 6.583, 0.713, 23.522], ["Rh", 4.388, 9.352, 23.739], ["Rh", 6.58, 7.809, 23.944], ["Rh", 2.192, 6.27, 24.14]], "upper_crystal": {"fills_the_heights_above_A": 24.234, "vectors_A": [[6.5829, 0.0, 0.0], [2.1943, 10.1745, 0.0], [2.1943, -1.538, 0.2049]], "atoms_A": [["Rh", 0.0, 0.0, 18.189]]}}, "notes_on_the_results": {"doubts": ["A lower candidate was set aside, since its grains had distorted to their middles or its relaxation hadn't ended.", "The bicrystal in which it was searched was distorted even in its grains' middles, so thicker grains may have another form."]}, "run_times": ["r²SCAN relaxation between two leads, in our DFT code (185 atoms): 21 s on one H200.", "r²SCAN transmission in our DFT code (263 atoms): 9,673 s on 32 vCPUs (Intel Xeon).", "PBEsol transmission in our DFT code (263 atoms): 8,019 s on 32 vCPUs (Intel Xeon).", "LAK transmission in our DFT code, in which at least one calculation stopped for want of memory (263 atoms): 517 s on 32 vCPUs (AMD EPYC).", "LAK transmission in our DFT code (263 atoms): 3,402 s on 32 vCPUs (AMD EPYC)."]}